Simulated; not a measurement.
{"formula": "Zr12TiZn3", "space_group": "P4/mmm", "property": "optical response and colour of a metal", "method": {"name": "r²SCAN", "program": "dft", "known_error": "In our tests on 21 metals, its reflectance near 633 nm missed the measured one by 4 percentage points in the median, but by 19 to 28 in copper, TiN and AuAl₂, and in an earlier test by 38 in VN."}, "notes": ["The spectrum is that of independent particles, without local fields or spin–orbit coupling. The free electrons' damping isn't calculated, but taken as 0.1 eV. The transitions between bands are smeared by 0.1 eV, and their lifetimes, which would smooth peaks and dips, are left out.", "A reflectance is a flat surface's at normal incidence, and the colour is that of its mirror reflection in daylight. They and ε are means over polarisations. The film is free-standing and has that mean ε, and the sunlight is AM1.5G. The sphere is far smaller than the wavelength, and a value for a range is a mean over photon energy.", "The lowest plasmon is taken as the first energy at which ε₁ rises through zero with an ε₂ under 2, or under 5 if that zero is sharp. The strongest peak of energy loss can lie far higher. Over 8 eV ε₁ often grazes zero, so the plasmon can be many eV wide, and another zero could have counted. Its energy hasn't been tested against measurement."], "values": {"unscreened_plasma_energy_of_free_electrons_eV": 2.65, "least_unscreened_plasma_energy_over_polarisations_eV": 2.47, "polarisation_of_plasmon_and_onset": "none, as they are those of the mean ε", "lowest_plasmon_eV": 16.45, "interband_onset_eV": null, "reflectance_percent": {"450 nm": 56, "550 nm": 59, "633 nm": 62, "650 nm": 63}, "permittivity_at_633_nm": {"ε1": -7.2, "ε2": 22}, "interband_ε2": {"0.5 eV": 96, "0.75 eV": 72, "1 eV": 58, "1.25 eV": 45, "1.5 eV": 35, "2 eV": 22, "3 eV": 14, "5 eV": 6.7}, "plasmonic_quality_−ε1/ε2_at_633_nm": 0.32, "colour_CIELAB": {"L*": 81, "a*": 2, "b*": 3, "C*": 4}, "sunlight_absorbed_by_an_opaque_piece_percent": 36, "daylight_through_a_10_nm_film_percent": 22, "width_of_hyperbolic_range_eV": 0.0, "absorption_of_a_small_sphere_in_water_um2_per_um3": {"400 to 700 nm": 15, "700 to 1350 nm": 3.6}, "mean_interband_ε2_from_800_to_2500_nm": 59}, "structure": {"cell": {"a": 4.372, "c": 17.468}, "sites": [["Zr", "1a", 0, 0, 0], ["Zr", "1b", 0, 0, 0.5], ["Zr", "2g", 0, 0, 0.255], ["Zr", "4i", 0, 0.5, 0.127], ["Zr", "4i", 0, 0.5, 0.3765], ["Ti", "1c", 0.5, 0.5, 0], ["Zn", "1d", 0.5, 0.5, 0.5], ["Zn", "2h", 0.5, 0.5, 0.2541]], "relaxed_in": "r²SCAN", "starting_structure": "a calculated one from the Alexandria database"}, "ground_state": {"method": "r²SCAN", "program": "dft", "energy_above_hull_meV_per_atom": 50, "magnetic_order": "none"}, "notes_on_the_results": {"notes": ["The free electrons' plasma energy is 2.65 eV (2.7 across c and 2.5 along c). The mean ε₁ first rises through zero at 0.45 eV, but with an ε₂ of 107 that is too damped to count as a plasmon. The lowest zero that is sharp, or has little loss, is the plasmon at 16.45 eV.", "Up to 8 eV, the mean ε₂ of the transitions between bands has a local peak of 6.5 at 7.1 eV. It is already over 1 at 0.3 eV, the lowest energy that is looked at, so no onset is given. A clear window, in which it stays under 1 just above the plasmon, is looked for only where the plasmon lies under 5 eV.", "The absorption of a small sphere of it in water has no strong, clear peak between 0.5 and 5 eV, but rises to 79 μm² per μm³ by 5 eV. The sphere's plasmon needs ε₁ near −3.5 and a small ε₂.", "From 0.56 eV to 0.66 eV, ε₁ is negative for one polarisation and positive for another, and that is the widest of several such stretches. But to count as hyperbolic it has to be larger in size than ε₂ in both, and no such range is 0.05 eV wide. Within that stretch it comes nearest at 0.62 eV, where ε is −3.7 + 89i across c and 3.6 + 91i along c."]}, "run_times": {"this_property": ["r²SCAN single point with independent-particle optics (16 atoms, 196 k-points, 98-point k-mesh for the optics, 259 bands, k·p interpolation between the k-points): 3.2 min on 4 vCPUs (AMD EPYC)."]}}